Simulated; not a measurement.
{"formula": "CsMnI2Cl", "space_group": "P4/mmm", "property": "refractive index and optical absorption", "method": {"name": "r²SCAN+U+rVV10 by independent particles, moved to HSE06's gap, without excitons, local fields, phonons or spin–orbit coupling", "program": "dft", "known_error": "We have no test on magnets, and in our tests on 54 other crystals with direct gaps over 1.2 eV, it missed the refractive index measured below the gap by 3% on average."}, "notes": ["In a magnet one shift for all transitions is crude, and those within an ion's own shell, which colour many such crystals, are missing. If p, d or f levels of I form a band edge, spin–orbit coupling mixes them, which can brighten a weak or forbidden transition, though not one that parity forbids, and can shrink the spread between polarisations.", "Spin–orbit coupling, which is left out, narrows the band gap by an estimated 0.16 eV, and may move the onsets by as much.", "The onsets share the error of HSE06's gap. We have no test on such magnets, and in our tests on 44 magnetic insulators of 3d metals HSE06 missed the measured gap by 0.7 eV on average.", "The remaining notes are on the crystal's structure and ground state.", "In our tests on five chlorides and bromides, the gap in r²SCAN with a U was up to 1.5 eV too narrow.", "With spin–orbit coupling a gap in r²SCAN+U+rVV10 is usually too narrow, so it needn't be nearer the real one than the gap without.", "r²SCAN+U+rVV10 can choose the wrong magnetic order, or give one to a crystal that really has none."], "caution": "The crystal's structure or ground state is in some doubt; see the notes after the results.", "structure": {"cell": {"a": 5.887, "c": 5}, "sites": [["Cs", "1a", 0, 0, 0], ["Mn", "1d", 0.5, 0.5, 0.5], ["I", "2e", 0, 0.5, 0.5], ["Cl", "1c", 0.5, 0.5, 0]], "relaxed_in": "r²SCAN+U+rVV10 (U = 1.7 eV on Mn)", "starting_structure": "a calculated one from the Alexandria database"}, "values": {"refractive_index_at_long_wavelengths": 1.99, "electronic_permittivity": 3.95, "refractive_index_at_589_nm": 2.06, "refractive_index_at_589_nm_by_polarisation": {"across c": 2.1, "along c": 1.97}, "birefringence_at_long_wavelengths": 0.102, "birefringence_at_589_nm": 0.131, "abbe_number": 19, "onset_of_direct_absorption_at_1_per_μm_eV": 3.63, "onset_above_band_gap_eV": 0.39, "onset_of_direct_absorption_at_10_per_μm_eV": 4.29, "direct_absorption_at_589_nm_per_μm": 0, "efficiency_of_an_ideal_solar_cell_0.5_μm_thick_by_direct_absorption_percent": 0.7}, "ground_state": {"method": "r²SCAN+U+rVV10", "program": "dft", "energy_above_hull_meV_per_atom": 48, "magnetic_order": "antiferromagnetic"}, "notes_on_the_results": {"notes": ["Every transition is moved up by 0.51 eV, which makes the least direct gap 3.24 eV, as in HSE06. That is also its band gap.", "The transition across r²SCAN+U+rVV10's least direct gap is forbidden or nearly so: its Kane energy 2|p|²/m is under 0.01 eV. The first transition at that point whose mean Kane energy is 1 eV or more lies 0.35 eV higher.", "Direct absorption that is under 1 per μm, but can still matter in a thick piece, begins at the least direct gap of 3.24 eV.", "Some polarisation reaches 1 per μm at 3.61 eV, and at 4.20 eV all of them do, a spread of 0.60 eV. By axis, it is first reached at 3.61 eV across c and 4.20 eV along c.", "Up to 10 eV, the mean ε₂, smoothed by 0.1 eV, has peaks of 4.0 at 4.9 eV and 6.1 at 7.6 eV.", "The remaining notes are on the crystal's structure and ground state.", "The crystal's relaxation moved far from the starting structure.", "The crystal's relaxation began in space group I4cm with 10 atoms in the primitive cell, and ended within 0.03 Å of the higher symmetry of space group P4/mmm."]}, "run_times": {"this_property": ["HSE06 single point with band energies (10 atoms, 3×3×3 k-mesh, bands at 4 k-points, spin-polarised): 40 s on 16 vCPUs (Intel Xeon).", "r²SCAN+U+rVV10 single point with independent-particle optics (10 atoms, 5×5×5 k-mesh, 135 bands, k·p interpolation between the k-points, spin-polarised): 4.8 min on 4 vCPUs (Intel Xeon).", "r²SCAN+U+rVV10 single point with independent-particle optics (10 atoms, 5×5×5 k-mesh, 1 k-point for the optics, 35 empty bands, spin-polarised): 2.1 min on 4 vCPUs (Intel Xeon).", "Together these used 38 vCPU-minutes."]}}